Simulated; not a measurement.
{"formula": "K2Cu2MgCl6", "space_group": "C2/m", "property": "band gap", "method": {"name": "HSE06, without phonons or spin–orbit coupling, but for the values that name the coupling", "program": "dft", "known_error": "In our tests on 80 compounds of Cu or Ag, HSE06 missed the measured gap by 0.35 eV on average, and was usually too narrow."}, "notes": ["The remaining notes are on the crystal's structure and ground state.", "r²SCAN binds monovalent Cu in halides too weakly against divalent Cu and the metal, by 0.3 to 0.5 eV for each Cu atom in our tests against measurement. So it makes the real CuCl, CuBr and CuI unstable, and halides with less Cu too stable."], "structure": {"cell": {"a": 12.321, "b": 7.049, "c": 7.092, "beta": 121.5}, "sites": [["K", "4i", 0.2341, 0, 0.7044], ["Cu", "4i", 0.4428, 0, 0.2845], ["Mg", "2a", 0, 0, 0], ["Cl", "4i", 0.2343, 0, 0.1413], ["Cl", "8j", 0.0488, 0.2411, 0.2909]], "relaxed_in": "r²SCAN+rVV10", "starting_structure": "a calculated one from the Alexandria database"}, "values": {"band_gap_eV": 3.75, "gap_type": "direct", "valence_top_at": "Γ", "conduction_bottom_at": "Γ", "least_direct_gap_eV": 3.75, "band_gap_with_spin_orbit_eV": 3.73}, "ground_state": {"method": "r²SCAN+rVV10", "program": "dft", "energy_above_hull_meV_per_atom": 54, "band_gap_eV": 2.39, "magnetic_order": "none"}, "notes_on_the_results": {"notes": ["The gap with spin–orbit coupling is HSE06's, less the 0.02 eV that the coupling takes from the gap in r²SCAN on this structure."]}, "run_times": {"this_property": ["HSE06 single point with band energies (11 atoms, 48 k-points, bands at 4 k-points): 32 s on 16 vCPUs (Intel Xeon).", "r²SCAN single point, 2 runs (11 atoms): 14 s (48 k-points) and 25 s (144 k-points) on 4 vCPUs (Intel Xeon).", "r²SCAN single point with band energies (11 atoms, 48 k-points, bands at 88 k-points): 10 s on 16 vCPUs (Intel Xeon).", "r²SCAN single point with band energies (11 atoms, 48 k-points, bands at 15 k-points): 12 s on 4 vCPUs (Intel Xeon).", "r²SCAN+SOC single point with band energies (11 atoms, 48 k-points, with a search for the band edges over many further k-points): 19 s on 16 vCPUs (Intel Xeon).", "Together these used 20 vCPU-minutes.", "Of these, the runs added for a study of the band edges with spin–orbit coupling (methods run: r²SCAN, r²SCAN+SOC) used 11 vCPU-minutes.", "A calculation may also rest on runs that weren't added for it."]}}